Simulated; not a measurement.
{"series": "A metal's adatom takes a ligand from the terrace and desorbs (the metal and its face: Ru on Ru(0001); the element that it takes: Cl; its other ligands, which are O atoms: 2; the atoms of that element on the cell's terrace: 4)", "what_changes": "the atoms of that element that it already has", "about": "These values are gathered from the members' own records, and the series may have further members that aren't given here. A pair of members is compared in the methods that have both. The methods disagree on it if two put it in opposite orders, each by more than any stated margin, and it's otherwise too close to tell if one is within that margin. Signs are counted likewise. A percentage is null where the mean size is within the margin. Agreement between methods doesn't show that they're right.", "quantities": [{"quantity": "the barrier to the ligand's uptake, from the lowest earlier minimum, in eV", "methods_and_checks": ["Plane-wave PAW DFT on slabs in the DFT code, with no zero-point terms. A learned potential proposed the structures, r²SCAN+rVV10 converged them, and any other method is a single point on those. This sort of step hasn't been checked against measurements. In a related check of 14 measured bonds of H, O, Cl and I atoms to metals, r²SCAN+rVV10 overbound by a mean 12% (28% in the four with a halogen), where RPBE erred by 5%. RPBE has no dispersion term, so can put a state that dispersion binds, as it does a large adsorbed molecule, far too high. The methods' agreement is therefore also counted without it. Each member's path starts from just one arrangement. So a difference of several tenths of an eV, or as much as a barrier itself, may only reflect the side from which the ligand comes, or a missed path."], "members": [{"member": "0", "note": "Its own record lists a doubt. The barrier counts from before a move of 1.0 Å to the path's start, whose own saddle wasn't located. ", "r²SCAN+rVV10": 0.66, "rev-vdW-DF2": 0.64, "RPBE": 0.43}, {"member": "1", "note": "Its own record lists a doubt. One of its adsorbed product's ligands still sits in a hollow of the terrace. The barrier counts from before a move of 3.9 Å to the path's start, whose own saddle wasn't located. Its path ends 0.29 eV above the lowest adsorbed product found. ", "r²SCAN+rVV10": 0.5, "rev-vdW-DF2": 0.53, "RPBE": 0.66}], "agreement": {"margin": 0.03, "all methods but RPBE": {"on_each_member's_sign": {"agree": 2, "disagree": 0}, "on_each_pair's_order": {"agree": 1, "disagree": 0}}, "all methods": {"on_each_member's_sign": {"agree": 2, "disagree": 0}, "on_each_pair's_order": {"agree": 0, "disagree": 1}}, "rev-vdW-DF2 against r²SCAN+rVV10": {"on_each_member's_sign": {"agree": 2, "disagree": 0}, "on_each_pair's_order": {"agree": 1, "disagree": 0}, "mean_difference": 0.005, "mean_absolute_difference_as_percent_of_the_mean_size": 4.3, "mean_absolute_difference_in_changes_between_members_as_percent_of_their_mean_size": 31.3}, "RPBE against r²SCAN+rVV10": {"on_each_member's_sign": {"agree": 2, "disagree": 0}, "on_each_pair's_order": {"agree": 0, "disagree": 1}, "mean_difference": -0.035, "mean_absolute_difference_as_percent_of_the_mean_size": 33.6, "mean_absolute_difference_in_changes_between_members_as_percent_of_their_mean_size": 243.8}}}, {"quantity": "the reaction energy of the ligand's uptake, to the lowest adsorbed product found, in eV", "methods_and_checks": ["Plane-wave PAW DFT on slabs in the DFT code, with no zero-point terms. A learned potential proposed the structures, r²SCAN+rVV10 converged them, and any other method is a single point on those. This sort of step hasn't been checked against measurements. In a related check of 14 measured bonds of H, O, Cl and I atoms to metals, r²SCAN+rVV10 overbound by a mean 12% (28% in the four with a halogen), where RPBE erred by 5%. RPBE has no dispersion term, so can put a state that dispersion binds, as it does a large adsorbed molecule, far too high. The methods' agreement is therefore also counted without it."], "members": [{"member": "0", "note": "Its own record lists a doubt.", "r²SCAN+rVV10": 0.46, "rev-vdW-DF2": 0.43, "RPBE": 0.19}, {"member": "1", "note": "Its own record lists a doubt. One of its adsorbed product's ligands still sits in a hollow of the terrace.", "r²SCAN+rVV10": -0.03, "rev-vdW-DF2": 0.03, "RPBE": 0.13}], "agreement": {"margin": 0.03, "all methods but RPBE": {"on_each_member's_sign": {"agree": 1, "disagree": 0, "too_close_to_tell": 1}, "on_each_pair's_order": {"agree": 1, "disagree": 0}}, "all methods": {"on_each_member's_sign": {"agree": 1, "disagree": 0, "too_close_to_tell": 1}, "on_each_pair's_order": {"agree": 1, "disagree": 0}}, "rev-vdW-DF2 against r²SCAN+rVV10": {"on_each_member's_sign": {"agree": 1, "disagree": 0, "too_close_to_tell": 1}, "on_each_pair's_order": {"agree": 1, "disagree": 0}, "mean_difference": 0.015, "mean_absolute_difference_as_percent_of_the_mean_size": 18.4, "mean_absolute_difference_in_changes_between_members_as_percent_of_their_mean_size": 18.4}, "RPBE against r²SCAN+rVV10": {"on_each_member's_sign": {"agree": 1, "disagree": 0, "too_close_to_tell": 1}, "on_each_pair's_order": {"agree": 1, "disagree": 0}, "mean_difference": -0.055, "mean_absolute_difference_as_percent_of_the_mean_size": 87.8, "mean_absolute_difference_in_changes_between_members_as_percent_of_their_mean_size": 87.8}}}, {"quantity": "the desorption energy of the lowest adsorbed product found, in eV", "methods_and_checks": ["Plane-wave PAW DFT on slabs in the DFT code, with no zero-point terms. A learned potential proposed the structures, r²SCAN+rVV10 converged them, and any other method is a single point on those. This sort of step hasn't been checked against measurements. In a related check of 14 measured bonds of H, O, Cl and I atoms to metals, r²SCAN+rVV10 overbound by a mean 12% (28% in the four with a halogen), where RPBE erred by 5%. RPBE has no dispersion term, so can put a state that dispersion binds, as it does a large adsorbed molecule, far too high. The methods' agreement is therefore also counted without it."], "members": [{"member": "0", "note": "Its own record lists a doubt.", "r²SCAN+rVV10": 4.9, "rev-vdW-DF2": 4.47, "RPBE": 2.85}, {"member": "1", "note": "Its own record lists a doubt. One of its adsorbed product's ligands still sits in a hollow of the terrace.", "r²SCAN+rVV10": 6.14, "rev-vdW-DF2": 5.44, "RPBE": 3.31}], "agreement": {"margin": 0.03, "all methods but RPBE": {"on_each_member's_sign": {"agree": 2, "disagree": 0}, "on_each_pair's_order": {"agree": 1, "disagree": 0}}, "all methods": {"on_each_member's_sign": {"agree": 2, "disagree": 0}, "on_each_pair's_order": {"agree": 1, "disagree": 0}}, "rev-vdW-DF2 against r²SCAN+rVV10": {"on_each_member's_sign": {"agree": 2, "disagree": 0}, "on_each_pair's_order": {"agree": 1, "disagree": 0}, "mean_difference": -0.565, "mean_absolute_difference_as_percent_of_the_mean_size": 10.2, "mean_absolute_difference_in_changes_between_members_as_percent_of_their_mean_size": 21.8}, "RPBE against r²SCAN+rVV10": {"on_each_member's_sign": {"agree": 2, "disagree": 0}, "on_each_pair's_order": {"agree": 1, "disagree": 0}, "mean_difference": -2.44, "mean_absolute_difference_as_percent_of_the_mean_size": 44.2, "mean_absolute_difference_in_changes_between_members_as_percent_of_their_mean_size": 62.9}}}, {"quantity": "the reaction energy, to the product in the gas, in eV", "methods_and_checks": ["Plane-wave PAW DFT on slabs in the DFT code, with no zero-point terms. A learned potential proposed the structures, r²SCAN+rVV10 converged them, and any other method is a single point on those. This sort of step hasn't been checked against measurements. In a related check of 14 measured bonds of H, O, Cl and I atoms to metals, r²SCAN+rVV10 overbound by a mean 12% (28% in the four with a halogen), where RPBE erred by 5%. RPBE has no dispersion term, so can put a state that dispersion binds, as it does a large adsorbed molecule, far too high. The methods' agreement is therefore also counted without it."], "members": [{"member": "0", "note": "Its own record lists a doubt.", "r²SCAN+rVV10": 5.36, "rev-vdW-DF2": 4.89, "RPBE": 3.04}, {"member": "1", "note": "Its own record lists a doubt. One of its adsorbed product's ligands still sits in a hollow of the terrace.", "r²SCAN+rVV10": 6.11, "rev-vdW-DF2": 5.47, "RPBE": 3.45}], "agreement": {"margin": 0.03, "all methods but RPBE": {"on_each_member's_sign": {"agree": 2, "disagree": 0}, "on_each_pair's_order": {"agree": 1, "disagree": 0}}, "all methods": {"on_each_member's_sign": {"agree": 2, "disagree": 0}, "on_each_pair's_order": {"agree": 1, "disagree": 0}}, "rev-vdW-DF2 against r²SCAN+rVV10": {"on_each_member's_sign": {"agree": 2, "disagree": 0}, "on_each_pair's_order": {"agree": 1, "disagree": 0}, "mean_difference": -0.555, "mean_absolute_difference_as_percent_of_the_mean_size": 9.7, "mean_absolute_difference_in_changes_between_members_as_percent_of_their_mean_size": 22.7}, "RPBE against r²SCAN+rVV10": {"on_each_member's_sign": {"agree": 2, "disagree": 0}, "on_each_pair's_order": {"agree": 1, "disagree": 0}, "mean_difference": -2.49, "mean_absolute_difference_as_percent_of_the_mean_size": 43.4, "mean_absolute_difference_in_changes_between_members_as_percent_of_their_mean_size": 45.3}}}]}